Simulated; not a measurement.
{"formula": "Rb4NaNi3F12", "space_group": "Im-3m", "property": "relaxed structure and formation energy", "method": {"name": "r²SCAN+U (U = 2.4 eV on Ni)", "program": "dft", "known_error": "On oxides and halides with a U in our tests, it missed measured formation enthalpies by 0.03 eV per atom and volumes by 1% on average. Its competing phases and elements may have used any of our builds. Put on one zero, their energies agreed within 0.13 meV per atom in nine of ten, but about one magnetic run in fifty ended in another state."}, "notes": ["A learned potential took the relaxation's first steps, and DFT finished it. No distortion of lower symmetry was looked for, except any that an order of spins or orbitals brings, so the crystal may be unstable against one.", "The hull is built from a list of measured and predicted phases of these elements, in the same method. Most of those were relaxed by a learned potential and then loosely by DFT, which in a few left the potential's cell as it was.", "The energies of the metals with a U, and of O₂, F₂ and Cl₂, each have a shift that is fitted to measured formation enthalpies.", "In our tests on fluorides of Cr and Co, the method favoured the metal's higher valence by about 0.2 eV per metal atom, which bears on the energy above the hull.", "The states at the Fermi level are averaged over about 0.1 eV.", "A label such as F1 counts that element's sites, in the structure's order.", "The formation energy is relative to bcc Rb, bcc Na, Ni's fitted energy and F₂'s fitted energy.", "Our list of phases has no other structure of this formula, so none was compared.", "A non-collinear magnetic order, of which none was calculated, may be lower.", "r²SCAN+U can choose the wrong magnetic order, or give one to a crystal that really has none."], "caution": "Some of these results are doubtful; see the notes after them.", "values": {"formation_energy_eV_per_atom": -2.639, "energy_above_hull_meV_per_atom": 20, "band_gap_eV": 0.0, "states_at_fermi_level_per_eV_per_atom": 0.23, "unenhanced_sommerfeld_coefficient_mJ_per_K2_per_mol_of_atoms": 0.55, "density_g_per_cm3": 4.58, "volume_Å3_per_atom": 13.93, "magnetic_order": "antiferromagnetic", "kind_of_order_is_decided_in_this_method": true, "net_moment_μB_per_formula_unit": 0.0, "dimensions_of_bonding": 3, "is_polar": false, "nearest_neighbours_Å": {"Ni–F": 1.88, "Na–F": 2.23, "Rb–F": 2.91}, "neighbours": {"Rb": "12 F at 2.91 Å [RbF₁₂ cuboctahedron]", "Na": "6 F at 2.23 Å [NaF₆ octahedron]", "Ni": "6 F (2 at 1.88 and 4 at 2.06 Å) [NiF₆ octahedron]", "F1": "2 Ni at 2.06 Å (180° apart) and 4 Rb at 2.91 Å", "F2": "1 Ni at 1.88 Å, 1 Na at 2.23 Å and 4 Rb at 2.91 Å"}, "shortest_distances_of_other_pairs_Å": {"Rb–Na": 3.56, "Rb–Ni": 3.56}, "lowest_mixture_of_other_formulas": [{"formula": "Rb2NaNiF6", "space_group": "I4/mmm", "share_of_atoms": 0.5, "formation_energy_eV_per_atom": -2.667, "structure_is_from": "the Materials Project"}, {"formula": "RbNiF3", "space_group": "Pm-3m", "share_of_atoms": 0.5, "formation_energy_eV_per_atom": -2.649, "structure_is_by_analogy": true}], "energy_above_that_mixture_meV_per_atom": 20}, "structure": {"cell": {"a": 8.229}, "sites": [["Rb", "8c", 0.25, 0.25, 0.25], ["Na", "2a", 0, 0, 0], ["Ni", "6b", 0, 0.5, 0.5], ["F", "12d", 0.25, 0, 0.5], ["F", "12e", 0.2715, 0, 0]], "relaxed_in": "r²SCAN+U (U = 2.4 eV on Ni)", "before_relaxation": {"source": "a calculated one from the Alexandria database", "space_group": "Im-3m", "cell": {"a": 8.372}, "sites": [["Rb", "8c", 0.25, 0.25, 0.25], ["Na", "2a", 0, 0, 0], ["Ni", "6b", 0, 0.5, 0.5], ["F", "12d", 0.25, 0, 0.5], ["F", "12e", 0.2719, 0, 0]]}}, "notes_on_the_results": {"notes": ["Through its 6 F, Na shares corners with 6 Ni. Through its 6 F, Ni shares corners with 2 Na and 4 Ni (Ni–F–Ni 180°). That count leaves out Rb.", "The RbNiF₃ in the mixture lies 2 meV per atom below a measured form, which is in space group P6_3/mmc (COD 1526766).", "In its magnetic order, a distortion strains the crystal by up to 0.8% and shifts atoms by up to 0.01 Å, which is averaged out in the structure that is given. Before that averaging, 2/3 of Ni has 6 F (2 at 1.88, 2 at 2.04 and 2 at 2.07 Å) and 1/3 has 6 F (2 at 1.88 and 4 at 2.06 Å).", "Occupations of the d shells' natural orbitals, out of 1 for each spin, with U = 2.4 eV on Ni: Ni, majority 1.00 × 3, 0.99, 0.87 and minority 1.00 × 3, 0.15, 0.10.", "The electrons with a U may settle in several states, and this is the lowest that a search found in this cell.", "Its Fermi level lies about 0.2 eV below a gap of about 3.3 eV, with 2 holes between them for every 40 atoms. A functional without exact exchange, or a high symmetry, can spread out a carrier that the real crystal traps.", "The crystal comes out as a metal with its U, which suits insulators: a U favours moments, and an order of charges or orbitals that would open a gap can be missed."]}, "run_times": {"relaxation_and_ground_state": ["The learned potential PET-OMat, first guess at the structure, which DFT may not use (20 atoms): 11 s on 4 vCPUs (AMD EPYC).", "r²SCAN+U single point, 14 runs (20 atoms): from 14 s (32 k-points, spin-polarised) to 40 s (4×4×4 k-mesh, spin-polarised, light settings) on 4 vCPUs (Intel Xeon), summing to 6.0 min.", "r²SCAN+U single point, 12 runs (spin-polarised): from 12 s (40 atoms, 3×3×3 k-mesh, light settings) to 68 s (40 atoms, 256 k-points) on 16 vCPUs (Intel Xeon), summing to 5.3 min.", "r²SCAN+U search for the lowest filling of the orbitals, 2 runs (spin-polarised, light settings): 38 s (20 atoms, 2×2×2 k-mesh) and 44 s (40 atoms, 4 k-points) on 4 vCPUs (Intel Xeon).", "r²SCAN+U relaxation, 2 runs (spin-polarised, 5 steps): 27 s (20 atoms, 6×6×6 k-mesh) and 52 s (40 atoms, 5×5×5 k-mesh) on 16 vCPUs (Intel Xeon).", "r²SCAN+U single point with band energies (40 atoms, 256 k-points, bands at 61 k-points, spin-polarised): 4.4 min on 16 vCPUs (Intel Xeon).", "Together these used 3.4 vCPU-hours."]}}